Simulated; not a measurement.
{"formula": "MgPtGe", "space_group": "F-43m", "property": "plasma frequency and Fermi velocity", "method": {"name": "r²SCAN", "program": "The DFT code and BoltzTraP2 26.3.1", "known_error": "In our tests on 28 metals, its plasma frequencies missed the measured ones by 13% in the median and were mostly too high, most of all in the magnets Fe and FeSn, at 1.7 and 2.6 times the measured."}, "notes": ["BoltzTraP2 interpolated the bands from 120 irreducible k-points. The sums over the Fermi surface are at 300 K, without spin–orbit coupling. The plasma frequency is Drude's, unscreened. All electrons are taken to have one mean free path λ, which isn't calculated. Correlations that make electrons heavier are left out."], "caution": "The crystal's structure or ground state is in some doubt; see the notes after the results.", "structure": {"cell": {"a": 6.039}, "sites": [["Mg", "4a", 0, 0, 0], ["Pt", "4c", 0.25, 0.25, 0.25], ["Ge", "4b", 0.5, 0.5, 0.5]], "relaxed_in": "r²SCAN", "starting_structure": "a calculated one from the Open Quantum Materials Database"}, "values": {"plasma_frequency_eV": 7.34, "rms_fermi_velocity_1e5_m_per_s": 9.4, "resistivity_times_mean_free_path_1e-16_ohm_m2": 8.78}, "ground_state": {"method": "r²SCAN", "program": "dft", "energy_above_hull_meV_per_atom": 37, "magnetic_order": "none"}, "notes_on_the_results": {"notes": ["On their own k-mesh, these sums have 0.43 states per eV and atom at the Fermi level.", "The remaining notes are on the crystal's structure and ground state.", "The crystal lies 37 meV per atom above another structure of this formula, one from our own calculations in space group P-62c."]}, "run_times": {"this_property": ["r²SCAN single point with band energies, 3 runs (3 atoms, 9×9×9 k-mesh): from 5 s (bands at 56 k-points) to 11 s (bands at 320 k-points) on 4 vCPUs (AMD EPYC), summing to 23 s.", "BoltzTraP2, band interpolation and Boltzmann transport, 2 runs (3 atoms, 3 bands): 6 s (56 irreducible k-points) and 6 s (120 irreducible k-points) on 4 vCPUs (AMD EPYC).", "Together these used 2.3 vCPU-minutes."]}}